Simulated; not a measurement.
{"formula": "Yb2MgS4", "space_group": "Fd-3m", "property": "band gap", "method": {"name": "HSE06, without phonons or spin–orbit coupling", "program": "dft", "known_error": "We have no test on such magnets, and in our tests on 44 magnetic insulators of 3d metals HSE06 missed the measured gap by 0.7 eV on average."}, "notes": ["Whether the gap is direct is judged in the zone of the magnetic cell, which is twice as large as the crystal's primitive cell and folds its bands.", "Spin–orbit coupling, which is left out, splits a partly filled f shell, and may change this gap markedly.", "The remaining notes are on the crystal's structure and ground state.", "r²SCAN binds trivalent Yb too weakly, by about 0.6 eV for each Yb atom beyond its usual error, and divalent YbCl₂ by 0.4, in our tests against measurement. It also puts Yb's filled 4f levels too high, which narrows the gap of a compound of divalent Yb or closes it.", "r²SCAN can choose the wrong magnetic order, or give one to a crystal that really has none."], "caution": "The crystal's structure or ground state is in some doubt; see the notes after the results.", "values": {"band_gap_eV": 2.24, "gap_type": "indirect", "least_direct_gap_eV": 2.29, "band_gap_with_spin_orbit_eV": null, "sizes_of_the_largest_moments_within_atomic_spheres_μB": {"Yb": 0.98}}, "measured": ["Measured: band gap 2.5 eV (cubic)."], "structure": {"origin_choice": 2, "cell": {"a": 11.009}, "sites": [["Yb", "16c", 0, 0, 0], ["Mg", "8b", 0.375, 0.375, 0.375], ["S", "32e", 0.2453, 0.2453, 0.2453]], "relaxed_in": "r²SCAN", "starting_structure": "a measured one from the Crystallography Open Database"}, "ground_state": {"method": "r²SCAN", "program": "dft", "energy_above_hull_meV_per_atom": 57, "band_gap_eV": 0.11, "band_gap_with_spin_orbit_eV": 0.09, "magnetic_order": "antiferromagnetic", "kind_of_order_is_decided_in_this_method": false}, "notes_on_the_results": {"notes": ["HSE06 with spin–orbit coupling isn't set up here for magnets. The change that the coupling makes in r²SCAN would leave a gap of 2.23 eV, but what it does to this partly filled shell there needn't hold in HSE06.", "The remaining notes are on the crystal's structure and ground state.", "Learned potentials relaxed some other structures of this formula and put them higher, and DFT didn't calculate them, so one may still be lower.", "The magnetic order is undecided, since the states that were compared may fill their orbitals differently.", "The ground state's band edges weren't searched for again with spin–orbit coupling, so its gap with that may be too wide."]}, "run_times": {"this_property": ["HSE06 single point with band energies, 2 runs (28 atoms, 18 k-points, bands at 5 k-points, spin-polarised): 31 to 33 min each on 32 vCPUs (AMD EPYC)."]}}